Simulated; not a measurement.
{"formula": "Mg4TeSe3", "space_group": "R3m", "property": "electronic permittivity and Born charges", "method": {"name": "HSE06 perturbation theory, with the ions held, on the structure from r²SCAN+rVV10", "program": "dft", "known_error": "In our tests of HSE06 on 19 crystals without moments, the electronic permittivity was typically 2% from the measured one, and at worst 35% too low."}, "notes": ["Those differ slightly, which adds to the error of any difference between the runs, and can by itself fail a check.", "The indices and the reflectance, at normal incidence, hold well below the gap and above the vibrations, and the polarisability is by Clausius and Mossotti's relation. A single permittivity is a mean over directions, and the single index and the reflectance follow from the mean electronic permittivity. The principal indices are listed lowest first, and the birefringence is their spread.", "Tensors have x along a and y in the plane of a and b, and a Born tensor is that of the atom at its site's listed position, with a row for each direction of the field. An element's sites are numbered in the structure's order.", "The structure's stability wasn't tested in HSE06.", "The values leave out spin–orbit coupling.", "The remaining notes are on the crystal's structure and ground state.", "The gap in r²SCAN+rVV10 is typically 20 to 30% too narrow, by our tests.", "With spin–orbit coupling a gap in r²SCAN+rVV10 is usually too narrow, so it needn't be nearer the real one than the gap without."], "caution": "Some of these results are doubtful; see the notes after them.", "values": {"electronic_permittivity": 4.44, "refractive_index": 2.11, "principal_refractive_indices": [2.104, 2.11, 2.11], "birefringence": 0.006, "reflectance_below_the_gap": 0.127, "electronic_polarisability_Å3_per_formula_unit": 28.3, "electronic_permittivity_tensor": [[4.45, 0, 0], [0, 4.45, 0], [0, 0, 4.43]], "born_charges_e": [{"site": "Mg1", "mean": 1.8, "tensor": [[1.81, 0, 0], [0, 1.81, 0], [0, 0, 1.79]]}, {"site": "Mg2", "mean": 1.93, "tensor": [[1.92, 0, 0], [0, 1.92, 0], [0, 0, 1.96]]}, {"site": "Mg3", "mean": 1.95, "tensor": [[1.94, 0, 0], [0, 1.94, 0], [0, 0, 1.97]]}, {"site": "Mg4", "mean": 1.95, "tensor": [[1.94, 0, 0], [0, 1.94, 0], [0, 0, 1.97]]}, {"site": "Te", "mean": -1.77}, {"site": "Se1", "mean": -1.96, "tensor": [[-1.95, 0, 0], [0, -1.95, 0], [0, 0, -1.97]]}, {"site": "Se2", "mean": -1.95, "tensor": [[-1.94, 0, 0], [0, -1.94, 0], [0, 0, -1.97]]}, {"site": "Se3", "mean": -1.95, "tensor": [[-1.94, 0, 0], [0, -1.94, 0], [0, 0, -1.98]]}]}, "structure": {"cell": {"a": 4.278, "c": 42.023}, "sites": [["Mg", "3a", 0, 0, 0], ["Mg", "3a", 0, 0, 0.2403], ["Mg", "3a", 0, 0, 0.4936], ["Mg", "3a", 0, 0, 0.7467], ["Te", "3a", 0, 0, 0.3065], ["Se", "3a", 0, 0, 0.0611], ["Se", "3a", 0, 0, 0.5547], ["Se", "3a", 0, 0, 0.8078]], "relaxed_in": "r²SCAN+rVV10", "starting_structure": "a calculated one, made by putting other elements into a structure from the Materials Project or the Crystallography Open Database and relaxing it with the learned potential PET-OMat"}, "ground_state": {"method": "r²SCAN+rVV10", "program": "dft", "energy_above_hull_meV_per_atom": 37, "magnetic_order": "none"}, "notes_on_the_results": {"notes": ["The field's k-mesh was a little too coarse. So HSE06's response is corrected by two thirds of the change that r²SCAN shows from that mesh to a converged one, since HSE06's electronic permittivity changed by about that share in our tests. Uncorrected, the mean electronic permittivity is 4.32."]}, "run_times": {"this_property": ["HSE06 single point (8 atoms, 16 k-points): 7 s on 16 vCPUs (AMD EPYC).", "HSE06 DFPT permittivity and Born charges with their ground state (8 atoms, 16 k-points): 5.2 min on 16 vCPUs (AMD EPYC).", "r²SCAN DFPT permittivity and Born charges with their ground state (8 atoms, 16 k-points): 49 s on 4 vCPUs (AMD EPYC).", "r²SCAN DFPT permittivity and Born charges with their ground state (8 atoms, 100 k-points, further k-points of its own for the field's response): 15 s on 16 vCPUs (AMD EPYC).", "Together these used 92 vCPU-minutes."]}}